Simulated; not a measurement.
{"formula": "BaCu2Si2O7", "space_group": "Pnma", "property": "infrared spectrum", "method": {"name": "r²SCAN, from the harmonic vibrations at Γ and the Born charges, with those charges from Berry phases, and with the electronic permittivity in HSE06", "program": "dft", "known_error": "In our tests of r²SCAN on 200 measured infrared and Raman lines of 41 crystals, half of the frequencies were within 1.6% and nine in ten within 7%, soft ones worst, but no intensity was compared with a measurement; none of those tests was on a magnet."}, "notes": ["In our tests HSE06's electronic permittivity was 5% below the measured one in MnO, and 7 to 25% below PBEsol+U's in four oxides.", "By symmetry, the optical modes are 19Ag + 17B1g + 19B2g + 17B3g, seen in Raman spectra alone; 18B1u + 16B2u + 18B3u, seen in infrared spectra alone; and 17Au, seen in neither.", "Only a few kinds of bond are examined in naming a mode's motion, so it may also stretch others.", "The lines are at their harmonic, transverse frequencies. Stability away from Γ wasn't calculated. Intensities are areas, averaged over directions and for a mole of the formula as it's written. A relative one has the largest as 100, and is null where symmetry forbids the line. Brackets give the direction of the field that is absorbed. Only the main shares of the kinetic energy are given.", "The remaining notes are on the crystal's structure and ground state.", "r²SCAN can choose the wrong magnetic order, or give one to a crystal that really has none."], "caution": "The crystal's structure or ground state is in some doubt; see the notes after the results.", "values": {"infrared_active_lines": 52, "strongest_line_cm-1": 951, "its_intensity_km_per_mol": 1056, "total_intensity_km_per_mol": 7418, "highest_polar_longitudinal_frequency_cm-1": 1035, "lines": [{"frequency_cm-1": 51, "symmetry": "Ag", "relative_intensity": null, "raman_active": true, "kinetic_energy": "Ba 38%, O 30%, Cu 29%"}, {"frequency_cm-1": 68, "symmetry": "Au", "relative_intensity": null, "raman_active": false, "kinetic_energy": "Ba 89%"}, {"frequency_cm-1": 70, "symmetry": "B1g", "relative_intensity": null, "raman_active": true, "kinetic_energy": "Cu 54%, O 41%"}, {"frequency_cm-1": 70, "symmetry": "B2g", "relative_intensity": null, "raman_active": true, "kinetic_energy": "Ba 94%"}, {"frequency_cm-1": 71, "symmetry": "B3g", "relative_intensity": null, "raman_active": true, "kinetic_energy": "Ba 96%"}, {"frequency_cm-1": 74, "symmetry": "B2u (∥ b)", "relative_intensity": 0, "raman_active": false, "kinetic_energy": "Cu 50%, O 37%"}, {"frequency_cm-1": 74, "symmetry": "Ag", "relative_intensity": null, "raman_active": true, "kinetic_energy": "Ba 65%, O 21%"}, {"frequency_cm-1": 75, "symmetry": "B3u (∥ a)", "relative_intensity": 1, "raman_active": false, "kinetic_energy": "Ba 82%"}, {"frequency_cm-1": 81, "symmetry": "Au", "relative_intensity": null, "raman_active": false, "kinetic_energy": "Cu 57%, O 29%"}, {"frequency_cm-1": 83, "symmetry": "B2g", "relative_intensity": null, "raman_active": true, "kinetic_energy": "Ba 68%, O 17%"}, {"frequency_cm-1": 87, "symmetry": "B1u (∥ c)", "relative_intensity": 4, "raman_active": false, "kinetic_energy": "Ba 78%"}, {"frequency_cm-1": 90, "symmetry": "Ag", "relative_intensity": null, "raman_active": true, "kinetic_energy": "Ba 73%"}, {"frequency_cm-1": 93, "symmetry": "B1g", "relative_intensity": null, "raman_active": true, "kinetic_energy": "Ba 87%"}, {"frequency_cm-1": 95, "symmetry": "B1u (∥ c)", "relative_intensity": 2, "raman_active": false, "kinetic_energy": "Ba 65%, O 15%"}, {"frequency_cm-1": 96, "symmetry": "B2u (∥ b)", "relative_intensity": 8, "raman_active": false, "kinetic_energy": "Ba 60%, O 24%"}, {"frequency_cm-1": 104, "symmetry": "B3u (∥ a)", "relative_intensity": 5, "raman_active": false, "kinetic_energy": "Ba 69%, Cu 18%"}, {"frequency_cm-1": 123, "symmetry": "B1u (∥ c)", "relative_intensity": 0, "raman_active": false, "kinetic_energy": "Cu 61%, O 19%, Ba 18%"}, {"frequency_cm-1": 125, "symmetry": "Ag", "relative_intensity": null, "raman_active": true, "kinetic_energy": "Cu 43%, O 42%"}, {"frequency_cm-1": 126, "symmetry": "Au", "relative_intensity": null, "raman_active": false, "kinetic_energy": "Cu 67%, O 25%"}, {"frequency_cm-1": 132, "symmetry": "B2g", "relative_intensity": null, "raman_active": true, "kinetic_energy": "Cu 40%, Ba 28%, O 27%"}, {"frequency_cm-1": 138, "symmetry": "B2u (∥ b)", "relative_intensity": 0, "raman_active": false, "kinetic_energy": "O 71%, Cu 21%", "motion": "bends Si₂O₇ groups"}, {"frequency_cm-1": 139, "symmetry": "B3g", "relative_intensity": null, "raman_active": true, "kinetic_energy": "Cu 80%, O 16%"}, {"frequency_cm-1": 139, "symmetry": "B3u (∥ a)", "relative_intensity": 0, "raman_active": false, "kinetic_energy": "O 76%"}, {"frequency_cm-1": 140, "symmetry": "B2g", "relative_intensity": null, "raman_active": true, "kinetic_energy": "Cu 82%, O 16%"}, {"frequency_cm-1": 153, "symmetry": "B3g", "relative_intensity": null, "raman_active": true, "kinetic_energy": "O 49%, Cu 32%, Si 19%"}, {"frequency_cm-1": 154, "symmetry": "B1g", "relative_intensity": null, "raman_active": true, "kinetic_energy": "O 59%, Cu 20%", "motion": "turns Si₂O₇ groups"}, {"frequency_cm-1": 154, "symmetry": "B1u (∥ c)", "relative_intensity": 0, "raman_active": false, "kinetic_energy": "Cu 50%, O 44%"}, {"frequency_cm-1": 157, "symmetry": "Au", "relative_intensity": null, "raman_active": false, "kinetic_energy": "O 71%, Si 29%", "motion": "turns Si₂O₇ groups"}, {"frequency_cm-1": 158, "symmetry": "B3u (∥ a)", "relative_intensity": 2, "raman_active": false, "kinetic_energy": "Cu 65%, O 25%"}, {"frequency_cm-1": 160, "symmetry": "Ag", "relative_intensity": null, "raman_active": true, "kinetic_energy": "O 59%, Cu 16%, Si 16%", "motion": "shifts Si₂O₇ groups"}, {"frequency_cm-1": 160, "symmetry": "B3g", "relative_intensity": null, "raman_active": true, "kinetic_energy": "O 73%, Cu 18%", "motion": "bends Si₂O₇ groups"}, {"frequency_cm-1": 166, "symmetry": "B2g", "relative_intensity": null, "raman_active": true, "kinetic_energy": "O 65%, Cu 16%"}, {"frequency_cm-1": 176, "symmetry": "B1u (∥ c)", "relative_intensity": 0, "raman_active": false, "kinetic_energy": "O 62%, Si 21%, Cu 15%", "motion": "shifts Si₂O₇ groups"}, {"frequency_cm-1": 177, "symmetry": "B3g", "relative_intensity": null, "raman_active": true, "kinetic_energy": "Cu 53%, O 31%, Si 17%"}, {"frequency_cm-1": 177, "symmetry": "Ag", "relative_intensity": null, "raman_active": true, "kinetic_energy": "Cu 70%, O 25%"}, {"frequency_cm-1": 179, "symmetry": "B1g", "relative_intensity": null, "raman_active": true, "kinetic_energy": "Cu 71%, O 25%"}, {"frequency_cm-1": 179, "symmetry": "B2g", "relative_intensity": null, "raman_active": true, "kinetic_energy": "O 73%, Si 17%"}, {"frequency_cm-1": 189, "symmetry": "B1g", "relative_intensity": null, "raman_active": true, "kinetic_energy": "Cu 69%, O 25%"}, {"frequency_cm-1": 191, "symmetry": "Au", "relative_intensity": null, "raman_active": false, "kinetic_energy": "O 59%, Cu 32%"}, {"frequency_cm-1": 193, "symmetry": "B3u (∥ a)", "relative_intensity": 2, "raman_active": false, "kinetic_energy": "Cu 58%, O 28%"}, {"frequency_cm-1": 199, "symmetry": "B2u (∥ b)", "relative_intensity": 0, "raman_active": false, "kinetic_energy": "Cu 50%, O 33%, Si 16%"}, {"frequency_cm-1": 207, "symmetry": "B2g", "relative_intensity": null, "raman_active": true, "kinetic_energy": "O 83%"}, {"frequency_cm-1": 207, "symmetry": "Au", "relative_intensity": null, "raman_active": false, "kinetic_energy": "Cu 69%, O 28%"}, {"frequency_cm-1": 207, "symmetry": "B3g", "relative_intensity": null, "raman_active": true, "kinetic_energy": "O 54%, Si 24%, Cu 22%", "motion": "turns Si₂O₇ groups"}, {"frequency_cm-1": 208, "symmetry": "B1u (∥ c)", "relative_intensity": 4, "raman_active": false, "kinetic_energy": "O 75%, Cu 21%"}, {"frequency_cm-1": 219, "symmetry": "Ag", "relative_intensity": null, "raman_active": true, "kinetic_energy": "Cu 51%, O 42%"}, {"frequency_cm-1": 224, "symmetry": "B1g", "relative_intensity": null, "raman_active": true, "kinetic_energy": "Cu 48%, O 44%"}, {"frequency_cm-1": 225, "symmetry": "B3u (∥ a)", "relative_intensity": 1, "raman_active": false, "kinetic_energy": "O 87%"}, {"frequency_cm-1": 239, "symmetry": "B1g", "relative_intensity": null, "raman_active": true, "kinetic_energy": "O 56%, Si 39%", "motion": "shifts Si₂O₇ groups"}, {"frequency_cm-1": 244, "symmetry": "Au", "relative_intensity": null, "raman_active": false, "kinetic_energy": "O 66%, Si 27%"}, {"frequency_cm-1": 259, "symmetry": "B3u (∥ a)", "relative_intensity": 17, "raman_active": false, "kinetic_energy": "O 53%, Cu 42%"}, {"frequency_cm-1": 262, "symmetry": "B2g", "relative_intensity": null, "raman_active": true, "kinetic_energy": "Cu 79%"}, {"frequency_cm-1": 262, "symmetry": "B2u (∥ b)", "relative_intensity": 0, "raman_active": false, "kinetic_energy": "Cu 62%, O 37%"}, {"frequency_cm-1": 273, "symmetry": "Ag", "relative_intensity": null, "raman_active": true, "kinetic_energy": "O 56%, Cu 37%"}, {"frequency_cm-1": 281, "symmetry": "B1u (∥ c)", "relative_intensity": 9, "raman_active": false, "kinetic_energy": "O 59%, Cu 34%"}, {"frequency_cm-1": 288, "symmetry": "B2u (∥ b)", "relative_intensity": 0, "raman_active": false, "kinetic_energy": "O 69%, Si 28%", "motion": "turns Si₂O₇ groups"}, {"frequency_cm-1": 296, "symmetry": "B3g", "relative_intensity": null, "raman_active": true, "kinetic_energy": "O 64%, Si 30%", "motion": "turns Si₂O₇ groups"}, {"frequency_cm-1": 297, "symmetry": "B3u (∥ a)", "relative_intensity": 1, "raman_active": false, "kinetic_energy": "O 75%, Si 19%", "motion": "bends Si₂O₇ groups"}, {"frequency_cm-1": 297, "symmetry": "B1u (∥ c)", "relative_intensity": 4, "raman_active": false, "kinetic_energy": "O 75%", "motion": "bends Si₂O₇ groups"}, {"frequency_cm-1": 318, "symmetry": "Ag", "relative_intensity": null, "raman_active": true, "kinetic_energy": "O 91%", "motion": "bends Si₂O₇ groups"}, {"frequency_cm-1": 318, "symmetry": "Ag", "relative_intensity": null, "raman_active": true, "kinetic_energy": "O 82%, Si 17%", "motion": "bends Si₂O₇ groups"}, {"frequency_cm-1": 320, "symmetry": "B1u (∥ c)", "relative_intensity": 3, "raman_active": false, "kinetic_energy": "O 77%", "motion": "bends Si₂O₇ groups"}, {"frequency_cm-1": 320, "symmetry": "B1g", "relative_intensity": null, "raman_active": true, "kinetic_energy": "O 62%, Si 36%", "motion": "turns Si₂O₇ groups"}, {"frequency_cm-1": 329, "symmetry": "Au", "relative_intensity": null, "raman_active": false, "kinetic_energy": "O 69%, Si 22%", "motion": "bends Si₂O₇ groups"}, {"frequency_cm-1": 329, "symmetry": "B2u (∥ b)", "relative_intensity": 14, "raman_active": false, "kinetic_energy": "O 90%", "motion": "bends Si₂O₇ groups"}, {"frequency_cm-1": 332, "symmetry": "B3u (∥ a)", "relative_intensity": 10, "raman_active": false, "kinetic_energy": "O 84%", "motion": "bends Si₂O₇ groups"}, {"frequency_cm-1": 332, "symmetry": "B2g", "relative_intensity": null, "raman_active": true, "kinetic_energy": "O 80%", "motion": "bends Si₂O₇ groups"}, {"frequency_cm-1": 336, "symmetry": "B3g", "relative_intensity": null, "raman_active": true, "kinetic_energy": "Cu 45%, O 42%"}, {"frequency_cm-1": 340, "symmetry": "Au", "relative_intensity": null, "raman_active": false, "kinetic_energy": "O 53%, Cu 26%, Si 21%"}, {"frequency_cm-1": 340, "symmetry": "B2u (∥ b)", "relative_intensity": 0, "raman_active": false, "kinetic_energy": "Cu 42%, Si 40%, O 17%"}, {"frequency_cm-1": 346, "symmetry": "B1g", "relative_intensity": null, "raman_active": true, "kinetic_energy": "O 82%, Si 18%", "motion": "bends Si₂O₇ groups"}, {"frequency_cm-1": 354, "symmetry": "Ag", "relative_intensity": null, "raman_active": true, "kinetic_energy": "O 73%, Si 19%", "motion": "bends Si₂O₇ groups"}, {"frequency_cm-1": 364, "symmetry": "B1u (∥ c)", "relative_intensity": 2, "raman_active": false, "kinetic_energy": "O 64%, Cu 20%, Si 15%", "motion": "bends Si₂O₇ groups"}, {"frequency_cm-1": 373, "symmetry": "B3u (∥ a)", "relative_intensity": 0, "raman_active": false, "kinetic_energy": "O 65%, Cu 22%", "motion": "bends Si₂O₇ groups"}, {"frequency_cm-1": 377, "symmetry": "B2g", "relative_intensity": null, "raman_active": true, "kinetic_energy": "O 67%, Cu 30%", "motion": "bends Si₂O₇ groups"}, {"frequency_cm-1": 388, "symmetry": "B2g", "relative_intensity": null, "raman_active": true, "kinetic_energy": "O 79%", "motion": "bends Si₂O₇ groups"}, {"frequency_cm-1": 403, "symmetry": "B3g", "relative_intensity": null, "raman_active": true, "kinetic_energy": "O 67%, Si 17%, Cu 15%", "motion": "bends Si₂O₇ groups"}, {"frequency_cm-1": 422, "symmetry": "B3g", "relative_intensity": null, "raman_active": true, "kinetic_energy": "O 94%", "motion": "bends Si₂O₇ groups"}, {"frequency_cm-1": 432, "symmetry": "B1u (∥ c)", "relative_intensity": 1, "raman_active": false, "kinetic_energy": "O 81%, Si 18%", "motion": "bends Si₂O₇ groups"}, {"frequency_cm-1": 432, "symmetry": "Au", "relative_intensity": null, "raman_active": false, "kinetic_energy": "O 63%, Si 36%", "motion": "bends Si₂O₇ groups"}, {"frequency_cm-1": 445, "symmetry": "B1g", "relative_intensity": null, "raman_active": true, "kinetic_energy": "O 63%, Si 37%", "motion": "bends Si₂O₇ groups"}, {"frequency_cm-1": 450, "symmetry": "Ag", "relative_intensity": null, "raman_active": true, "kinetic_energy": "O 68%, Si 32%", "motion": "bends Si₂O₇ groups"}, {"frequency_cm-1": 458, "symmetry": "B2u (∥ b)", "relative_intensity": 25, "raman_active": false, "kinetic_energy": "O 56%, Si 33%", "motion": "bends Si₂O₇ groups"}, {"frequency_cm-1": 459, "symmetry": "B2g", "relative_intensity": null, "raman_active": true, "kinetic_energy": "O 90%", "motion": "bends Si₂O₇ groups"}, {"frequency_cm-1": 462, "symmetry": "B3u (∥ a)", "relative_intensity": 11, "raman_active": false, "kinetic_energy": "O 47%, Si 32%, Cu 21%", "motion": "bends Si₂O₇ groups"}, {"frequency_cm-1": 463, "symmetry": "B2g", "relative_intensity": null, "raman_active": true, "kinetic_energy": "O 79%, Si 16%", "motion": "bends Si₂O₇ groups"}, {"frequency_cm-1": 472, "symmetry": "B3g", "relative_intensity": null, "raman_active": true, "kinetic_energy": "O 58%, Si 32%", "motion": "bends Si₂O₇ groups"}, {"frequency_cm-1": 476, "symmetry": "B2u (∥ b)", "relative_intensity": 0, "raman_active": false, "kinetic_energy": "O 75%, Si 23%", "motion": "bends Si₂O₇ groups"}, {"frequency_cm-1": 489, "symmetry": "Au", "relative_intensity": null, "raman_active": false, "kinetic_energy": "O 84%, Si 16%", "motion": "bends Si₂O₇ groups"}, {"frequency_cm-1": 516, "symmetry": "B2u (∥ b)", "relative_intensity": 75, "raman_active": false, "kinetic_energy": "O 76%", "motion": "bends Si₂O₇ groups"}, {"frequency_cm-1": 516, "symmetry": "Au", "relative_intensity": null, "raman_active": false, "kinetic_energy": "O 77%, Cu 18%", "motion": "bends Si₂O₇ groups"}, {"frequency_cm-1": 517, "symmetry": "B1g", "relative_intensity": null, "raman_active": true, "kinetic_energy": "O 75%, Cu 19%", "motion": "bends Si₂O₇ groups"}, {"frequency_cm-1": 534, "symmetry": "B3g", "relative_intensity": null, "raman_active": true, "kinetic_energy": "O 78%", "motion": "bends Si₂O₇ groups"}, {"frequency_cm-1": 537, "symmetry": "B3u (∥ a)", "relative_intensity": 1, "raman_active": false, "kinetic_energy": "O 84%", "motion": "bends Si₂O₇ groups"}, {"frequency_cm-1": 539, "symmetry": "Ag", "relative_intensity": null, "raman_active": true, "kinetic_energy": "O 85%", "motion": "bends Si₂O₇ groups"}, {"frequency_cm-1": 541, "symmetry": "B1u (∥ c)", "relative_intensity": 9, "raman_active": false, "kinetic_energy": "O 86%", "motion": "bends Si₂O₇ groups"}, {"frequency_cm-1": 547, "symmetry": "B1g", "relative_intensity": null, "raman_active": true, "kinetic_energy": "O 89%", "motion": "bends Si₂O₇ groups"}, {"frequency_cm-1": 550, "symmetry": "B2u (∥ b)", "relative_intensity": 1, "raman_active": false, "kinetic_energy": "O 99%", "motion": "bends Si₂O₇ groups"}, {"frequency_cm-1": 551, "symmetry": "B3u (∥ a)", "relative_intensity": 0, "raman_active": false, "kinetic_energy": "O 98%", "motion": "bends Si₂O₇ groups"}, {"frequency_cm-1": 559, "symmetry": "Ag", "relative_intensity": null, "raman_active": true, "kinetic_energy": "O 91%", "motion": "bends Si₂O₇ groups"}, {"frequency_cm-1": 560, "symmetry": "B1u (∥ c)", "relative_intensity": 7, "raman_active": false, "kinetic_energy": "O 81%, Si 19%", "motion": "bends Si₂O₇ groups"}, {"frequency_cm-1": 567, "symmetry": "B3g", "relative_intensity": null, "raman_active": true, "kinetic_energy": "O 84%, Si 16%", "motion": "bends Si₂O₇ groups"}, {"frequency_cm-1": 573, "symmetry": "B1g", "relative_intensity": null, "raman_active": true, "kinetic_energy": "O 85%", "motion": "bends Si₂O₇ groups"}, {"frequency_cm-1": 574, "symmetry": "B2g", "relative_intensity": null, "raman_active": true, "kinetic_energy": "O 84%", "motion": "bends Si₂O₇ groups"}, {"frequency_cm-1": 585, "symmetry": "Au", "relative_intensity": null, "raman_active": false, "kinetic_energy": "O 80%", "motion": "bends Si₂O₇ groups"}, {"frequency_cm-1": 597, "symmetry": "B2g", "relative_intensity": null, "raman_active": true, "kinetic_energy": "O 78%, Si 18%", "motion": "bends Si₂O₇ groups"}, {"frequency_cm-1": 597, "symmetry": "Ag", "relative_intensity": null, "raman_active": true, "kinetic_energy": "O 80%", "motion": "bends Si₂O₇ groups"}, {"frequency_cm-1": 600, "symmetry": "B1u (∥ c)", "relative_intensity": 41, "raman_active": false, "kinetic_energy": "O 75%, Si 18%", "motion": "bends Si₂O₇ groups"}, {"frequency_cm-1": 600, "symmetry": "B3u (∥ a)", "relative_intensity": 0, "raman_active": false, "kinetic_energy": "O 85%", "motion": "bends Si₂O₇ groups"}, {"frequency_cm-1": 664, "symmetry": "B1u (∥ c)", "relative_intensity": 0, "raman_active": false, "kinetic_energy": "O 60%, Si 39%", "motion": "stretches Si–O symmetrically"}, {"frequency_cm-1": 672, "symmetry": "B3u (∥ a)", "relative_intensity": 18, "raman_active": false, "kinetic_energy": "O 56%, Si 44%", "motion": "stretches Si–O symmetrically"}, {"frequency_cm-1": 673, "symmetry": "Ag", "relative_intensity": null, "raman_active": true, "kinetic_energy": "O 56%, Si 44%", "motion": "stretches Si–O symmetrically"}, {"frequency_cm-1": 678, "symmetry": "B2g", "relative_intensity": null, "raman_active": true, "kinetic_energy": "O 54%, Si 44%", "motion": "stretches Si–O symmetrically"}, {"frequency_cm-1": 820, "symmetry": "B3g", "relative_intensity": null, "raman_active": true, "kinetic_energy": "O 84%, Si 16%", "motion": "stretches Si–O"}, {"frequency_cm-1": 821, "symmetry": "Au", "relative_intensity": null, "raman_active": false, "kinetic_energy": "O 87%", "motion": "stretches Si–O"}, {"frequency_cm-1": 829, "symmetry": "B2u (∥ b)", "relative_intensity": 72, "raman_active": false, "kinetic_energy": "O 86%", "motion": "stretches Si–O"}, {"frequency_cm-1": 853, "symmetry": "B1g", "relative_intensity": null, "raman_active": true, "kinetic_energy": "O 92%", "motion": "stretches Si–O symmetrically"}, {"frequency_cm-1": 874, "symmetry": "B2g", "relative_intensity": null, "raman_active": true, "kinetic_energy": "O 66%, Si 34%", "motion": "stretches Si–O"}, {"frequency_cm-1": 879, "symmetry": "B1u (∥ c)", "relative_intensity": 9, "raman_active": false, "kinetic_energy": "O 74%, Si 26%", "motion": "stretches Si–O"}, {"frequency_cm-1": 890, "symmetry": "Ag", "relative_intensity": null, "raman_active": true, "kinetic_energy": "O 66%, Si 34%", "motion": "stretches Si–O"}, {"frequency_cm-1": 891, "symmetry": "B2u (∥ b)", "relative_intensity": 3, "raman_active": false, "kinetic_energy": "O 62%, Si 38%", "motion": "stretches Si–O antisymmetrically"}, {"frequency_cm-1": 895, "symmetry": "B1g", "relative_intensity": null, "raman_active": true, "kinetic_energy": "O 60%, Si 40%", "motion": "stretches Si–O antisymmetrically"}, {"frequency_cm-1": 895, "symmetry": "B3u (∥ a)", "relative_intensity": 59, "raman_active": false, "kinetic_energy": "O 61%, Si 39%", "motion": "stretches Si–O"}, {"frequency_cm-1": 903, "symmetry": "Ag", "relative_intensity": null, "raman_active": true, "kinetic_energy": "O 66%, Si 34%", "motion": "stretches Si–O"}, {"frequency_cm-1": 904, "symmetry": "B3u (∥ a)", "relative_intensity": 76, "raman_active": false, "kinetic_energy": "O 72%, Si 28%", "motion": "stretches Si–O"}, {"frequency_cm-1": 905, "symmetry": "B3g", "relative_intensity": null, "raman_active": true, "kinetic_energy": "O 62%, Si 38%", "motion": "stretches Si–O antisymmetrically"}, {"frequency_cm-1": 922, "symmetry": "B2g", "relative_intensity": null, "raman_active": true, "kinetic_energy": "O 66%, Si 33%", "motion": "stretches Si–O"}, {"frequency_cm-1": 946, "symmetry": "Au", "relative_intensity": null, "raman_active": false, "kinetic_energy": "O 61%, Si 39%", "motion": "stretches Si–O antisymmetrically"}, {"frequency_cm-1": 951, "symmetry": "B1u (∥ c)", "relative_intensity": 100, "raman_active": false, "kinetic_energy": "O 57%, Si 42%", "motion": "stretches Si–O antisymmetrically"}, {"frequency_cm-1": 954, "symmetry": "B1g", "relative_intensity": null, "raman_active": true, "kinetic_energy": "O 57%, Si 43%", "motion": "stretches Si–O antisymmetrically"}, {"frequency_cm-1": 954, "symmetry": "Au", "relative_intensity": null, "raman_active": false, "kinetic_energy": "O 82%, Si 18%", "motion": "stretches Si–O antisymmetrically"}, {"frequency_cm-1": 958, "symmetry": "Ag", "relative_intensity": null, "raman_active": true, "kinetic_energy": "O 56%, Si 44%", "motion": "stretches Si–O antisymmetrically"}, {"frequency_cm-1": 958, "symmetry": "B2u (∥ b)", "relative_intensity": 57, "raman_active": false, "kinetic_energy": "O 84%, Si 15%", "motion": "stretches Si–O antisymmetrically"}, {"frequency_cm-1": 959, "symmetry": "Au", "relative_intensity": null, "raman_active": false, "kinetic_energy": "O 61%, Si 39%", "motion": "stretches Si–O antisymmetrically"}, {"frequency_cm-1": 960, "symmetry": "B3g", "relative_intensity": null, "raman_active": true, "kinetic_energy": "O 62%, Si 38%", "motion": "stretches Si–O antisymmetrically"}, {"frequency_cm-1": 965, "symmetry": "B3g", "relative_intensity": null, "raman_active": true, "kinetic_energy": "O 82%, Si 18%", "motion": "stretches Si–O antisymmetrically"}, {"frequency_cm-1": 968, "symmetry": "B2g", "relative_intensity": null, "raman_active": true, "kinetic_energy": "O 59%, Si 41%", "motion": "stretches Si–O antisymmetrically"}, {"frequency_cm-1": 972, "symmetry": "B1u (∥ c)", "relative_intensity": 27, "raman_active": false, "kinetic_energy": "O 59%, Si 41%", "motion": "stretches Si–O antisymmetrically"}, {"frequency_cm-1": 979, "symmetry": "B2u (∥ b)", "relative_intensity": 11, "raman_active": false, "kinetic_energy": "O 57%, Si 43%", "motion": "stretches Si–O antisymmetrically"}, {"frequency_cm-1": 981, "symmetry": "B3u (∥ a)", "relative_intensity": 0, "raman_active": false, "kinetic_energy": "O 55%, Si 45%", "motion": "stretches Si–O antisymmetrically"}, {"frequency_cm-1": 1017, "symmetry": "B1g", "relative_intensity": null, "raman_active": true, "kinetic_energy": "O 75%, Si 25%", "motion": "stretches Si–O antisymmetrically"}]}, "structure": {"cell": {"a": 6.854, "b": 13.147, "c": 6.939}, "sites": [["Ba", "4c", 0.0108, 0.25, 0.0393], ["Cu", "8d", 0.2241, 0.5037, 0.7882], ["Si", "8d", 0.0002, 0.634, 0.4774], ["O", "4c", 0.4044, 0.25, 0.9894], ["O", "8d", 0.0729, 0.1162, 0.7412], ["O", "8d", 0.1695, 0.1332, 0.3596], ["O", "8d", 0.1818, 0.5575, 0.5294]], "relaxed_in": "r²SCAN", "starting_structure": "a measured one from the Crystallography Open Database"}, "ground_state": {"method": "r²SCAN", "program": "dft", "energy_above_hull_meV_per_atom": 6, "magnetic_order": "antiferromagnetic"}, "notes_on_the_results": {"notes": ["The Born charges, as means over directions and each element's atoms, are 2.80 for Ba, 1.72 for Cu, 3.29 for Si and −1.83 for O. A line's dipole needn't follow from the mean Born charges, since their principal values run from 0.78 to 2.49 for Cu and from −3.30 to −1.15 for O.", "The remaining notes are on the crystal's structure and ground state.", "Without a U, the gap in r²SCAN of a compound with moments on an open d shell can be several times too narrow."]}, "run_times": {"this_property": ["r²SCAN finite-difference Γ-point phonons with their ground state (48 atoms, 24 k-points, spin-polarised): 29 min on 16 vCPUs (Intel Xeon).", "r²SCAN single point with Berry-phase polarisation, 39 runs (48 atoms, 75 k-points, spin-polarised): 38 s to 3.2 min each on 16 vCPUs, summing to 62 min.", "HSE06 single point (48 atoms, 8 k-points, spin-polarised): 90 s on 16 vCPUs (AMD EPYC).", "HSE06 DFPT permittivity and Born charges with their ground state (48 atoms, 8 k-points, further k-points of its own for the field's response, spin-polarised): 26 min on 32 vCPUs (Intel Xeon).", "Together these used 38 vCPU-hours."]}}